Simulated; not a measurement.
{"material": "amorphous As₅Se₆₇Te₂₈", "nominal_atomic_percent": {"As": 5.0, "Se": 67.0, "Te": 28.0}, "how_its_cells_were_made": "A learned potential (a NEP) cooled 6 melts of about 100 atoms (starting temperature 1200 K) at 0.7 K/ps, under 0.3 GPa, and another, PET-MAD, annealed them. VASP, in r²SCAN+rVV10 without spin, then relaxed each glass's atoms and volume at 0 K. The melts were cooled under a load, which was chosen to bring six trial glasses near their measured densities. So fast a quench leaves more disorder than a real glass has, and the composition may really crystallise or unmix.", "cell": "Number 1 of 6. One cell's values scatter about the glass's.", "atoms_in_the_cell": {"As": 4, "Se": 66, "Te": 28}, "structure": {"method": "A learned potential's quench, last relaxed in r²SCAN+rVV10 by our DFT code.", "cubic_cell_side_angstrom": 14.596, "positions_angstrom": {"As": [[14.39, 3.19, 6.35], [14.19, 7.47, 1.85], [11.6, 4.29, 14.17], [9.53, 10.42, 7.6]], "Se": [[12.16, 2.55, 11.23], [7.57, 10.94, 12.96], [10.8, 9.36, 1.36], [1.29, 10.5, 13.95], [5.92, 7.99, 0.41], [1.38, 7.63, 0.17], [13.22, 12.26, 11.97], [6.2, 11.09, 6.46], [6.13, 2.77, 10.96], [9.05, 0.18, 14.45], [12.84, 7.09, 7.85], [11.03, 9.3, 12.24], [9.13, 4.3, 8.62], [5.63, 4.03, 7.02], [4.98, 7.63, 7.49], [1.93, 4.14, 6.57], [2.04, 3.91, 2.28], [6.93, 4.77, 13.99], [11.02, 5.1, 1.82], [6.38, 13.3, 1.5], [9.07, 8.04, 7.46], [4.89, 10.11, 0.45], [6.9, 2.9, 0.82], [3.39, 0.01, 2.97], [11.85, 12.24, 2.23], [9.0, 0.74, 9.15], [4.34, 6.76, 12.2], [0.08, 1.88, 4.33], [6.33, 9.51, 4.74], [7.29, 1.13, 4.39], [10.89, 6.28, 13.13], [0.38, 9.37, 3.02], [12.69, 2.99, 3.43], [4.09, 13.33, 8.58], [6.3, 7.56, 11.11], [5.8, 14.48, 7.44], [7.85, 13.53, 8.18], [13.03, 1.33, 13.12], [10.93, 1.57, 4.09], [14.09, 3.08, 10.05], [11.88, 13.95, 13.1], [14.05, 4.35, 14.32], [10.86, 1.5, 6.45], [9.08, 7.33, 3.66], [6.5, 0.52, 11.83], [9.18, 2.28, 0.84], [6.93, 5.27, 8.49], [6.05, 4.88, 4.8], [3.51, 10.29, 13.14], [9.83, 10.72, 5.22], [9.05, 12.99, 5.18], [8.82, 0.48, 12.0], [14.4, 9.5, 10.15], [2.3, 2.32, 12.58], [8.04, 11.66, 1.59], [3.51, 4.71, 0.57], [0.7, 11.01, 8.57], [13.06, 13.5, 6.31], [7.84, 3.99, 11.96], [1.73, 6.38, 9.2], [11.24, 7.83, 4.44], [11.84, 10.4, 8.32], [12.32, 9.58, 14.23], [3.57, 13.58, 14.03], [0.77, 12.69, 3.9], [11.77, 6.23, 9.74]], "Te": [[11.67, 12.91, 8.41], [3.15, 4.81, 10.69], [0.69, 9.65, 6.39], [6.2, 10.1, 10.9], [2.34, 12.85, 6.1], [4.98, 12.7, 3.65], [9.72, 13.36, 2.66], [13.45, 11.29, 4.86], [2.85, 2.59, 8.67], [3.27, 7.13, 5.6], [1.96, 8.32, 10.89], [9.81, 11.52, 11.91], [0.69, 13.64, 10.92], [8.45, 2.35, 6.95], [2.91, 0.9, 5.37], [9.52, 7.57, 9.9], [14.42, 1.22, 8.27], [4.94, 6.32, 2.06], [3.32, 0.56, 10.72], [4.42, 10.0, 8.05], [1.05, 5.92, 3.49], [3.88, 9.41, 4.01], [12.18, 5.83, 5.72], [1.07, 13.15, 13.68], [0.32, 6.26, 12.87], [8.18, 3.47, 4.18], [3.58, 1.55, 0.02], [9.61, 7.01, 0.93]]}}, "density": {"method": "The volume that VASP's r²SCAN+rVV10 gave after the learned potential's quench.", "known_error": "It was about 4% under the measured density in 32 chalcogenide glasses and films.", "g_per_cm3": 4.85}, "thermal_conductivity": {"method": "Calculated by the harmonic theory of Allen and Feldman, in r²SCAN+rVV10 without spin, by our plane-wave PAW DFT code. That relaxed the cell's atoms again at its volume, to 0.003 eV/Å, and found its force constants by perturbation theory, at 300 eV and Γ. They were interpolated to 4×4×4 wavevectors. The long-ranged forces of the Born charges are left out in this cell, where the filled and empty levels at that k-point, which may be a defect's, lie within 0.5 eV, and the levels there are smeared by 0.05 eV. A mode's diffusivity sums its couplings to the others by the heat flux, and we gave that sum's delta function a Gaussian's standard deviation of 0.3 meV, which is four spacings of the lower half of the modes. The modes have Bose–Einstein statistics, and the structure is frozen at every temperature. Anharmonicity, the long free paths of sound waves, any electrons' heat and a film's interfaces are left out.", "known_error": "It usually reads low, and it failed its check on changes. For about 35 chalcogenide glasses and films at room temperature, it gave a median of about 0.75 of the measured value, and 0.6 to 1.15 for eight in ten. Most bulk selenides read about 0.7, as did Ge₂Sb₂Te₅, the best-measured film, while one laboratory's films and two Te-rich glasses mostly read high. It followed the changes among bulk Ge–Ga–Se glasses, but among like tellurides it did worse than assuming none. Other temperatures are unchecked, and many such glasses soften or crystallise below 600 K.", "at_300_k_w_per_m_k": 0.135, "along_x_y_and_z_at_300_k_w_per_m_k": [0.124, 0.138, 0.143], "by_temperature_w_per_m_k": {"100 K": 0.128, "150 K": 0.132, "200 K": 0.134, "250 K": 0.135, "300 K": 0.135, "400 K": 0.136, "500 K": 0.136, "600 K": 0.136}}, "run_times": ["r²SCAN+rVV10 relaxation, perturbation theory and Allen–Feldman sums in our DFT code (98 atoms): 1,320 s on 16 vCPUs (AMD EPYC)."]}